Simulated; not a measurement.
{"formula": "Ca2Ir2Sn3", "space_group": "C2/m", "property": "optical response and colour of a metal", "method": {"name": "r²SCAN", "program": "dft", "known_error": "In our tests on 21 metals, its reflectance near 633 nm missed the measured one by 4 percentage points in the median, but by 19 to 28 in copper, TiN and AuAl₂, and in an earlier test by 38 in VN."}, "notes": ["The spectrum is that of independent particles, without local fields or spin–orbit coupling. The free electrons' damping isn't calculated, but taken as 0.1 eV. The transitions between bands are smeared by 0.1 eV, and their lifetimes, which would smooth peaks and dips, are left out.", "A reflectance is a flat surface's at normal incidence, and the colour is that of its mirror reflection in daylight. They and ε are means over polarisations. The film is free-standing and has that mean ε, and the sunlight is AM1.5G. The sphere is far smaller than the wavelength, and a value for a range is a mean over photon energy. The dip is the lowest clear local minimum from 390 to 750 nm, and its place is only rough.", "The lowest plasmon is taken as the first energy at which ε₁ rises through zero with an ε₂ under 2, or under 5 if that zero is sharp. The strongest peak of energy loss can lie far higher. Over 8 eV ε₁ often grazes zero, so the plasmon can be many eV wide, and another zero could have counted. Its energy hasn't been tested against measurement."], "structure": {"cell": {"a": 10.737, "b": 4.322, "c": 7.488, "beta": 115.5}, "sites": [["Ca", "4i", 0.3487, 0, 0.2105], ["Ir", "4i", 0.3714, 0, 0.7874], ["Sn", "2a", 0, 0, 0], ["Sn", "4i", 0.1323, 0, 0.4531]], "relaxed_in": "r²SCAN", "starting_structure": "a calculated one from the Alexandria database"}, "values": {"unscreened_plasma_energy_of_free_electrons_eV": 3.9, "least_unscreened_plasma_energy_over_polarisations_eV": 3.37, "polarisation_of_plasmon_and_onset": "in the direction in which the crystal conducts best", "lowest_plasmon_eV": 14.15, "interband_onset_eV": null, "reflectance_percent": {"450 nm": 44, "550 nm": 47, "633 nm": 46, "650 nm": 46}, "permittivity_at_633_nm": {"ε1": 3.9, "ε2": 15}, "dip_in_reflectance": {"wavelength_nm": 480, "reflectance_percent": 43}, "interband_ε2": {"0.5 eV": 39, "0.75 eV": 23, "1 eV": 18, "1.25 eV": 17, "1.5 eV": 15, "2 eV": 15, "3 eV": 14, "5 eV": 8.0}, "colour_CIELAB": {"L*": 74, "a*": 0, "b*": 3, "C*": 3}, "sunlight_absorbed_by_an_opaque_piece_percent": 50, "daylight_through_a_10_nm_film_percent": 31, "width_of_hyperbolic_range_eV": 0.0, "absorption_of_a_small_sphere_in_water_um2_per_um3": {"400 to 700 nm": 15, "700 to 1350 nm": 7.2}, "mean_interband_ε2_from_800_to_2500_nm": 21}, "ground_state": {"method": "r²SCAN", "program": "dft", "energy_above_hull_meV_per_atom": 58, "magnetic_order": "none"}, "notes_on_the_results": {"notes": ["The free electrons' plasma energy is 3.90 eV (4.3 along b, 4.0 at 49° from c and 3.4 at 23° from a). The plasmon is given for light polarised in the direction in which the crystal conducts best. That polarisation's ε₁ first rises through zero at 2.54 eV, but with an ε₂ of 11 that is too damped to count as a plasmon. The lowest zero that is sharp, or has little loss, is the plasmon at 14.15 eV.", "For light polarised in the direction in which the crystal conducts best, the ε₂ of the transitions between bands is already over 1 at 0.3 eV, the lowest energy that is looked at, so no onset is given. A clear window, in which it stays under 1 just above the plasmon, is looked for only where the plasmon lies under 5 eV.", "At 633 nm, by axis, ε is −0.44 + 16i along b, 4.6 + 17i nearly perpendicular to the bc plane and 7.5 + 13i at 3° from c. Depending on the polarisation, the reflectance runs from 41 to 51%, a contrast of 10 points.", "The absorption of a small sphere of it in water has no strong, clear peak between 0.5 and 5 eV, but rises to 55 μm² per μm³ by 5 eV. The sphere's plasmon needs ε₁ near −3.5 and a small ε₂.", "From 3.12 eV to 5.91 eV, ε₁ is negative for one polarisation and positive for another, and that is the widest of several such stretches. But to count as hyperbolic it has to be larger in size than ε₂ in both, and no such range is 0.05 eV wide. Within that stretch it comes nearest at 4.16 eV, where ε is −3.2 + 9.9i at 45° from c and 2.3 + 7.3i at 20° from a."]}, "run_times": {"this_property": ["r²SCAN single point with independent-particle optics (7 atoms, 400 k-points, 200-point k-mesh for the optics, 114 bands, k·p interpolation between the k-points): 2.9 min on 4 vCPUs (Intel Xeon)."]}}